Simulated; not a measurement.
{"conductor": "TaN (WC type)", "boundary": "(43-73) twin boundary", "disorientation_deg": 68, "series": ["The resistance of grain boundaries in TaN (WC type): twins by 180° about the boundary's normal", "The resistance of the (43-73) twin boundary in WC type conductors"], "method": "Landauer transmission at zero bias between two semi-infinite perfect crystals, from plane-wave PAW DFT in our DFT code, in r²SCAN, PBEsol and LAK (the meta-GGA of Lebeda, Aschebrock and Kümmel), all on one structure. The junction's potential comes from a slab of 360 atoms, with about 25 Å or more of each crystal, k-points that span 57 Å or more, Fermi–Dirac occupations at 300 K and no search for lower electronic states. Each crystal's potential comes from a bulk run of its own. The plane waves fade out smoothly around 510 eV in r²SCAN, 480 eV in PBEsol and 570 eV in LAK. The conductance per area, G, is averaged over the electrons' energies at 300 K, with the atoms at rest, and is summed over 870 inequivalent k-points in r²SCAN, which the program refined. With G₁ and G₂ the perfect crystals' ballistic conductances, the specific resistance is 1/G − (1/G₁ + 1/G₂)/2, a formula that takes the arriving electrons' directions to be randomised. 1 fΩ m² is 10⁻¹⁵ Ω m². In r²SCAN, PBEsol and LAK we left out the program's second self-consistent run, at 300 K and on refined k-points.", "structure_found_by": "The clean boundary is flat, ordered and at 0 K. 3,671 trials on interatomic potentials, ranked by the learned potential PET-MAD, proposed its forms, at the crystal's own composition. r²SCAN relaxed the best in a periodic bicrystal, whose boundaries are about 13 Å apart, and this is the lowest that ended soundly, or the simplest that ties with it. It was then set between two perfect crystals at r²SCAN's lattice, which were held at the offset of that bicrystal's grains, and r²SCAN relaxed the 20 Å between them again, in a slab with about 7 Å or more of each.", "tests": "On 15 ordered grain boundaries in 11 conductors, 25 Å of each crystal in the slab changed the resistance by at most 0.5%. Relaxing a region about 10 Å thicker around each of those boundaries changed its resistance by at most 2%. As a second code, SIESTA with TBtrans repeated 200 of our smaller ordered boundaries in PBEsol, on the same structures and by the same formula. Of those, 95 had a guest, and 183 were drawn at random. It gave no result on 2 more. Our DFT code's whole resistance differed from SIESTA's by a median 1.3%, and by at most 20%.", "lab_check": "We found no usable measurement of the resistance of a boundary or fault in such a compound. On elemental metals' clean boundaries this method missed its lab check, as in earlier studies, since real polycrystals resisted up to several times as much.", "doubts": ["Some of these results are doubtful; see the notes after them."], "results": {"r²SCAN": {"specific_resistance_fOhm_m2": 59.5, "conductance_per_fOhm_m2": 0.01118, "perfect_crystal's_ballistic_conductance_per_fOhm_m2": 0.0334, "percent_of_channels_reflected": 66.5, "program's_estimate_of_the_k_sum's_error_in_the_conductance_percent": 1.0}, "PBEsol": {"specific_resistance_fOhm_m2": 37.7, "conductance_per_fOhm_m2": 0.01651, "perfect_crystal's_ballistic_conductance_per_fOhm_m2": 0.0437, "percent_of_channels_reflected": 62.2, "program's_estimate_of_the_k_sum's_error_in_the_conductance_percent": 0.9}, "LAK": {"specific_resistance_fOhm_m2": 71.2, "conductance_per_fOhm_m2": 0.009298, "perfect_crystal's_ballistic_conductance_per_fOhm_m2": 0.0275, "percent_of_channels_reflected": 66.2, "program's_estimate_of_the_k_sum's_error_in_the_conductance_percent": 1.0}, "PBEsol+SOC": {"no_result": "It ran out of memory."}}, "range_across_methods_as_percent_of_their_mean": 59.7, "resistivity_that_one_such_boundary_across_a_line_every_10_nm_would_add_uOhm_cm": {"r²SCAN": 595, "PBEsol": 377, "LAK": 712}, "copper_calculated_likewise": {"boundary": "Σ5 (210)[001] symmetric tilt boundary", "specific_resistance_fOhm_m2": {"r²SCAN": 0.142, "PBEsol": 0.14, "LAK": 0.146}, "this_boundary's_over_that": {"r²SCAN": 420, "PBEsol": 270, "LAK": 490}}, "the_boundary": {"about": "In r²SCAN, for the clean boundary in the periodic bicrystal. A bond joins unlike atoms within 2.78 Å. An atom is disturbed if its neighbours lie, as a root mean square, over a tenth of the shortest bond from their places in either grain.", "lattice_constants_A": [2.937, 2.937, 2.885], "energy_J_m2": 2.748, "excess_volume_A3_per_A2": 0.41, "repeat's_area_A2": 56.2, "the_boundary's_plane_is": "no mirror or glide plane", "disturbed_atoms_per_nm2": 48.1, "net_bonds_missing_per_nm2": 14.2, "shortest_distances_A": {"bicrystal": {"N–N": 2.72, "N–Ta": 2.09, "Ta–Ta": 2.78}, "bulk": {"N–N": 2.88, "N–Ta": 2.23, "Ta–Ta": 2.88}}}, "its_electrons": {"method": "r²SCAN", "percent_reflected_at_0.15_eV_below_the_Fermi_level_at_it_and_0.15_eV_above": [51, 67, 77], "least_and_most_Bader_charge_e": {"between_the_crystals": {"Ta": [1.31, 1.94], "N": [-1.7, -1.58]}, "in_the_lower_crystal": {"N": -1.66, "Ta": 1.66}}}, "structure": {"repeat_in_the_plane_A": [[4.1164, 0.0, 0.0], [-0.8278, 13.6496, 0.0]], "lower_crystal": {"fills_the_heights_below_A": 3.287, "vectors_A": [[4.1164, 0.0, 0.0], [-0.8278, 13.6496, 0.0], [0.9742, -3.9811, 0.3834]], "atoms_A": [["Ta", 1.17, 0.393, 6.514], ["N", 0.159, 0.299, 8.495]]}, "atoms_between_A": [["Ta", 3.265, 4.945, 3.444], ["N", 2.327, 11.102, 3.514], ["Ta", 0.12, 0.959, 3.828], ["N", 3.303, 7.127, 3.892], ["Ta", 0.269, 10.629, 4.221], ["N", 0.158, 3.14, 4.271], ["Ta", 1.245, 6.655, 4.596], ["N", 0.303, 12.806, 4.663], ["Ta", 2.216, 2.666, 4.974], ["N", 1.281, 8.835, 5.051], ["Ta", 2.36, 12.331, 5.372], ["N", 2.255, 4.849, 5.416], ["Ta", 3.341, 8.362, 5.757], ["N", 3.224, 0.86, 5.805], ["Ta", 0.198, 4.377, 6.12], ["N", 3.375, 10.535, 6.211], ["Ta", 1.163, 0.387, 6.511], ["N", 0.239, 6.56, 6.57], ["N", 1.203, 2.568, 6.943], ["Ta", 1.318, 10.063, 6.927], ["Ta", 2.297, 6.086, 7.269], ["N", 1.346, 12.237, 7.355], ["Ta", 3.259, 2.097, 7.651], ["N", 2.34, 8.27, 7.738], ["Ta", 3.397, 11.761, 8.075], ["N", 3.308, 4.275, 8.084], ["Ta", 0.28, 7.794, 8.441], ["N", 0.144, 0.297, 8.484], ["Ta", 1.247, 3.801, 8.789], ["N", 0.306, 9.972, 8.931], ["Ta", 1.368, 13.475, 9.201], ["N", 1.309, 5.983, 9.233], ["N", 2.238, 2.008, 9.629], ["Ta", 2.372, 9.497, 9.671], ["Ta", 3.368, 5.506, 9.936], ["N", 2.397, 11.704, 10.062], ["Ta", 0.17, 1.537, 10.319], ["N", 3.454, 7.623, 10.318], ["N", 0.243, 3.703, 10.763], ["Ta", 0.321, 11.226, 10.783], ["Ta", 1.421, 7.223, 11.1], ["N", 0.335, 13.397, 11.112], ["Ta", 2.269, 3.247, 11.493], ["N", 1.214, 9.282, 11.793], ["N", 2.401, 5.336, 11.805], ["Ta", 2.372, 12.841, 11.976], ["N", 3.222, 1.407, 12.31], ["Ta", 0.336, 5.085, 12.604], ["Ta", 3.077, 9.712, 12.686], ["Ta", 1.142, 0.965, 12.979], ["N", 3.009, 7.639, 13.263], ["N", 1.254, 3.125, 13.431], ["N", 2.225, 11.46, 13.573], ["Ta", 0.973, 8.037, 13.833], ["Ta", 0.112, 12.068, 14.155], ["Ta", 3.24, 2.674, 14.192], ["N", 0.921, 5.961, 14.412], ["N", 0.053, 9.876, 14.635], ["N", 0.075, 0.361, 14.985], ["Ta", 3.031, 6.41, 15.009], ["Ta", 2.111, 10.373, 15.356], ["N", 3.079, 4.274, 15.52], ["Ta", 1.976, 0.756, 15.765], ["N", 2.052, 8.202, 15.833], ["Ta", 0.997, 4.68, 16.136], ["N", 1.134, 12.224, 16.154], ["Ta", 0.005, 8.687, 16.518], ["N", 1.013, 2.536, 16.659], ["Ta", 3.19, 12.711, 16.834], ["N", -0.028, 6.499, 16.974], ["Ta", 3.044, 3.009, 17.28], ["N", 3.129, 10.506, 17.33], ["Ta", 2.028, 6.981, 17.672], ["N", 3.006, 0.836, 17.724], ["Ta", 1.072, 10.987, 18.025], ["N", 1.999, 4.806, 18.115], ["Ta", 0.941, 1.319, 18.433], ["N", 1.027, 8.799, 18.496], ["Ta", -0.053, 5.283, 18.819], ["N", 0.073, 12.777, 18.859], ["Ta", 3.09, 9.276, 19.191], ["N", -0.08, 3.11, 19.277], ["Ta", 2.129, 13.254, 19.565], ["N", 3.052, 7.092, 19.649], ["Ta", 1.975, 3.585, 19.971], ["N", 2.086, 11.076, 20.016], ["Ta", 0.994, 7.568, 20.347], ["N", 1.945, 1.402, 20.415], ["Ta", 0.028, 11.55, 20.719], ["N", 0.959, 5.388, 20.799], ["Ta", 3.998, 1.877, 21.115], ["N", -0.014, 9.37, 21.175], ["Ta", 3.019, 5.861, 21.499], ["N", 3.133, 13.347, 21.557], ["Ta", 2.046, 9.844, 21.876], ["N", 2.984, 3.682, 21.95], ["Ta", 1.902, 0.172, 22.261], ["N", 2.008, 7.664, 22.33], ["Ta", 0.925, 4.155, 22.65], ["N", 1.036, 11.643, 22.709]], "upper_crystal": {"fills_the_heights_above_A": 22.871, "vectors_A": [[-4.1164, 0.0, 0.0], [0.8278, -13.6496, 0.0], [-0.9742, 3.9811, 0.3834]], "atoms_A": [["Ta", 2.119, 13.257, 19.58], ["N", 3.13, 13.351, 21.561]]}}, "notes_on_the_results": {"doubts": ["In r²SCAN, PBEsol and LAK: a crystal has few channels. "]}, "run_times": ["r²SCAN relaxation between two leads, in our DFT code (172 atoms): 996 s on 32 vCPUs (Intel Xeon).", "transmission in our DFT code, with no result as it ran out of memory, 9 runs: 8 to 307 s each on one H100.", "r²SCAN transmission in our DFT code, in which at least one calculation stopped for want of memory, 2 runs: 6 to 824 s each on 32 vCPUs (Intel Xeon).", "r²SCAN transmission in our DFT code (360 atoms): 2,749 s on one H100.", "PBEsol transmission in our DFT code, in which at least one calculation stopped for want of memory, 2 runs: 3 to 885 s each on 32 vCPUs (AMD EPYC, Intel Xeon).", "PBEsol transmission in our DFT code (360 atoms): 1,825 s on one H100.", "LAK transmission in our DFT code, in which at least one calculation stopped for want of memory, 2 runs: 6 to 2,395 s each on 32 vCPUs (AMD EPYC 9755, Intel Xeon).", "LAK transmission in our DFT code (360 atoms): 3,507 s on one H100.", "PBEsol+SOC transmission in our DFT code, in which at least one calculation stopped for want of memory, 3 runs: 3 to 4 s each on 32 vCPUs (AMD EPYC, Intel Xeon)."]}